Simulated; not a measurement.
{"formula": "AgAlO2", "space_group": "P6_3/mmc", "property": "phonon-limited carrier mobility", "of": {"carriers": "holes"}, "method": {"name": "Iterated Boltzmann equation with all phonons and electron–phonon matrix elements in PBEsol at the structure given, dipoles and quadrupoles included, on bands that our own script fitted to HSE06's, without spin–orbit coupling", "program": "ABINIT 10.8.3, and our DFT code for HSE06's bands"}, "notes": ["The conductivity mass is the harmonic mean over three axes.", "Values without an axis are means over directions.", "The acoustic phonons' share is that of the resistivity's mean over directions, on the coarser mesh of wavevectors.", "The remaining notes are on the crystal's structure and ground state.", "r²SCAN puts Cu's and Ag's filled d levels too high, so such a compound's gap is typically 0.8 to 1.5 eV too narrow, and can close."], "caution": "Some of these results are doubtful; see the notes after them.", "structure": {"cell": {"a": 2.88, "c": 12.26}, "sites": [["Ag", "2c", "1/3", "2/3", 0.25], ["Al", "2a", 0, 0, 0], ["O", "4f", "1/3", "2/3", 0.0779]], "relaxed_in": "r²SCAN", "starting_structure": "a measured one from the Crystallography Open Database"}, "values": {"drift_mobility_300K_cm2_per_V_s": 6.3, "drift_mobility_by_axis_300K_cm2_per_V_s": {"a": 6.4, "c": 6.1}, "weighted_mobility_300K_cm2_per_V_s": 450, "diffusion_coefficient_300K_cm2_per_s": 0.16, "momentum_relaxation_time_300K_fs": 9.5, "acoustic_branches_share_of_resistance_to_nearest_5_percent": 25, "conductivity_mass_300K_in_electron_masses": 2.6, "conductivity_mass_by_axis_300K_in_electron_masses": {"a": 2.5, "c": 3.1}, "density_of_states_mass_of_all_valleys_300K_in_electron_masses": 17, "effective_density_of_states_300K_1e19_per_cm3": 180, "modelled_seebeck_coefficient_at_1e18_per_cm3_300K_microvolt_per_K": 770, "modelled_highest_power_factor_300K_microwatt_per_cm_K2": 30, "electronic_permittivity": 5.1, "static_permittivity": 9.7, "highest_phonon_energy_meV": 97}, "ground_state": {"method": "r²SCAN", "program": "our DFT code", "energy_above_hull_meV_per_atom": 0, "magnetic_order": "none"}, "notes_on_the_results": {"notes": ["The holes lie in twelve valleys near k = (0.41, 0.14, 0) in the cell's reciprocal vectors. The valleys' places and number are PBEsol's.", "The permittivities are PBEsol's, with its gap widened by 1.37 eV, as much as HSE06 widens it between PBEsol's edges. 1/ε∞ − 1/ε₀, together with the polar phonons' energy, sets how strongly those of long wavelength scatter. At shorter wavelengths the scattering keeps more of PBEsol's own screening.", "The Seebeck coefficient and the power factor are from a model with these carriers alone, in which the conductivity is a power of the energy, fitted to the Boltzmann equation's solution. The power factor is the highest within the doping that the model covers, at about 10²¹ per cm³. The model leaves out scattering by dopants, screening by their carriers, and phonon drag. In our tests on 19 samples of seven crystals, within the doping that it covers, it gave 0.3 to 1.4 times the measured Seebeck coefficients, and typically 0.8 times. It gave 1.2 to 6 times four measured power factors.", "With PBEsol's own bands (conductivity mass 2.8 mₑ) and electronic permittivity (6.0), the mobility would be about the same. With a third as many wavevectors for the carriers, the mobility changes by under 2%. That is for the mean. The coarser mesh gives 6.2 in every direction.", "The holes are so heavy that they may be trapped as polarons and hop. Their mobility would then be far lower than this."], "on_the_method": {"known_error": "It leaves out defects, dopants, polarons and two-phonon scattering, and our tests, in which ten mobilities came out 0.7 to 3.2 times those measured, had no carriers as slow as these."}}, "run_times": {"this_property": ["ABINIT, PBEsol search for band valleys with its ground state (8 atoms): 3.5 min on 32 vCPUs (AMD EPYC).", "ABINIT, PBEsol DFPT electron–phonon coupling with its ground state and iterative Boltzmann mobilities (8 atoms, 72-point q-mesh, k-meshes up to 40×40×6 near the band edge): 2.2 h on 60 vCPUs (AMD EPYC)."]}}